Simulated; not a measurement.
{"property": "formation energy and charge levels of a defect in a 2D semiconductor or insulator", "host": "monolayer MoS₂ (2H)", "formula": "MoS2", "defect": "the atoms of PH on a site of S", "symbol": "PH_S", "series": ["Groups on a site of S, in monolayer MoS₂, with what is put in changing", "Monolayers with PH on the site of an anion, with the host changing"], "method": "Plane-wave PAW DFT in our DFT code, on a free-standing monolayer that repeats only in its plane, with no symmetry and no vibrations. r²SCAN+rVV10 made 72 rough relaxations in a cell of 48 sites at one k-point, from different sites, remade bonds, random moves and net spins, and from the lowest neutral shapes among 120 relaxations in a learned potential. The search had no starts from the learned potential PET-MAD. In 3,051 other cases its starts gave a neutral form over 0.1 eV (4% of a typical gap) below the other first starts' in 1.0%, and such a form of another defect in 2.4%. That test covered only neutral states. r²SCAN+rVV10 relaxed the lowest few at each charge in the main cell of 108 sites at Γ, and HSE06, which has no dispersion here, relaxed the lowest few of those, and each charge's shape at the next. r²SCAN+rVV10 also tried HSE06's lowest. rev-vdW-DF2 relaxed only r²SCAN+rVV10's lowest, or failing that HSE06's. Each of these three functionals has its own lattice, which is held. Forces were brought under 0.025 eV/Å. The charges from −2 to +2 were tried. The screened hybrid is a single point on HSE06's structure. It is r²SCAN with a share of exact exchange that follows the sheet's calculated screening, from 6% at short range to 100% at long range. Spin–orbit coupling is only in the values that name it, which are single points with any moment along the normal. Each listed charge's lowest state in the main cell was tested by our DFT code's search for lower electronic states. A charged cell is corrected to a lone defect by our own form of the dielectric-slab correction (after Komsa and others, Phys. Rev. X 4, 031044), with r²SCAN+rVV10's static polarisabilities and the far atoms' potentials.", "lab_check_and_known_error": "This kind missed its lab check for levels, sites and ionisation energies, and passed it for the type of doping. The levels were measured by tunnelling in Mo and W dichalcogenides on substrates, while these sheets are free, and are themselves uncertain by 0.1 to 0.35 eV. With spin–orbit shifts added, HSE06's one-electron levels missed 21 measured depths by 0.30 eV on average (14% of the gap, against a mark of 10%), mostly by being shallower, and ordered 87% of clearly different pairs rightly. Its charge transition levels missed 12 by 0.29 eV (15%), the screened hybrid's by 0.27 (14%), and both ordered only 55% rightly. HSE06 had the measured type of doping in 24 of 26 cases, and the site, shape or spin in 10 of 14, some of them measured on thicker crystals, and two hosts' ionisation energies missed by 3% on average. Before doubtful measurements were set aside those were 25 of 29, 10 of 15 and, for three hosts, 6%. No formation energy was checked against a measurement. In r²SCAN+rVV10, and mostly in Mo and W dichalcogenides, a cell about twice as large moved formation energies and levels by 0.02 eV on average (under 1% of the mean energy or gap), though a shallow carrier's can move by 0.2. In that functional VASP repeated 49 formation energies to 0.02 eV on average (0.7% of their mean size), and 99 levels to under 0.01 eV (0.3% of the gap). In 59 cases from across this kind, a search with three times the starts found an HSE06 state that was over 0.1 eV lower (4% of a typical gap) at 10 of 195 charges, by up to 0.85 eV, though at none in a Mo or W dichalcogenide.", "definitions": "A defect counts as named while its guests stay near their sites and no other atom leaves its own by most of a bond. Other defects of the same atoms, such as swaps, weren't searched in full. Charge transition levels are thermodynamic, between the lowest shapes and spins found at each charge, and include the weakly screened energy of charging a sheet in vacuum. Of the band gaps, only the screened hybrid's and G₀W₀'s have that energy too, so a level just beyond another method's edge (a negative depth) can be inside a free sheet's gap. The screened hybrid's depths can be a few tenths of an eV too large, as its gap is mostly wider than G₀W₀'s and lacks spin–orbit coupling. A substrate or a dielectric would narrow the gap, and make donors and acceptors shallower. A carrier spreads over the cell if its mean weight on the outer half of the atoms is over 60% of that on all. A charge that is only such a carrier isn't counted, and a method that doesn't hold a charge has no value for its levels. A defect that is positive at mid-gap acts as a donor, and one that is negative as an acceptor, while a neutral one may still be a deep trap. There two charges are given where a level lies within 0.1 eV, and a neutral defect's spread carrier counts as given up. The screening length is 2π times the in-plane polarisability. One-electron levels are Kohn–Sham eigenvalues above that method's valence band, aligned by the far atoms with no charge correction. They're among the ten bands on either side of the last filled one, less those that spread over the cell. Without spin or spin–orbit coupling each holds two electrons. HSE06's solid reservoirs have r²SCAN+rVV10's cells, which are scaled to its own minimum unless they hold layers, chains or molecules. In a limit that is rich in one of the host's elements, the monolayer sets the other's, and no further compound is considered. A method in which the monolayer is unstable against its elements has no such limits. Heights count from the bent sheet, and nearest atoms are in Å from the defect's middle, with z along the normal. Moments are Hirshfeld's. A small v is a vacancy.", "notes": ["At the charge +2, r²SCAN+rVV10 didn't hold a further hole at the defect.", "At the charge +1, r²SCAN+rVV10 didn't hold a further hole at the defect.", "In r²SCAN+rVV10 the level to the charge -1 lies well inside the conduction band, and isn't listed.", "At the charge -2, r²SCAN+rVV10 didn't hold a further electron at the defect."], "host_values": {"lattice_constants_Å": {"HSE06": [3.15], "r²SCAN+rVV10": [3.172], "rev-vdW-DF2": [3.17]}, "bonds_in_HSE06_Å": {"Mo–S": [2.39]}, "band_gap_eV": {"HSE06": 2.22, "screened hybrid": 2.75, "r²SCAN+rVV10": 1.77, "rev-vdW-DF2": 1.73, "r²SCAN+rVV10 with spin–orbit coupling": 1.73, "G₀W₀ from r²SCAN, on HSE06's structure": 2.49}, "valence_band_from_the_vacuum_eV": {"HSE06": -6.38, "screened hybrid": -6.66, "r²SCAN+rVV10": -6.16, "rev-vdW-DF2": -6.16, "r²SCAN+rVV10 with spin–orbit coupling": -6.12}, "static_screening_length_in_r²SCAN+rVV10_Å": 42.2, "formation_energy_eV_per_formula_unit": {"HSE06": -2.92, "r²SCAN+rVV10": -2.78, "rev-vdW-DF2": -2.68}}, "formation_energy_when_neutral_eV": {"from black P, H₂ gas and α-S": {"HSE06": 0.74, "r²SCAN+rVV10": 0.84, "rev-vdW-DF2": 0.89}, "on the two limits": "They are lower bounds, since a guest's own compounds with the host's elements may form first, which can raise them by several eV.", "Mo-rich, with P from black P and H from H₂ gas": {"HSE06": -0.72, "r²SCAN+rVV10": -0.55, "rev-vdW-DF2": -0.45}, "S-rich, with P from black P and H from H₂ gas": {"HSE06": 0.74, "r²SCAN+rVV10": 0.84, "rev-vdW-DF2": 0.89}}, "charge_with_the_Fermi_level_at_mid_gap": {"HSE06": "0", "screened hybrid": "0", "r²SCAN+rVV10": "0", "rev-vdW-DF2": "0"}, "charges_stable_within_the_gap": {"HSE06": [0], "screened hybrid": [0]}, "charge_transition_levels": [], "agreement_of_the_methods": "HSE06, r²SCAN+rVV10 and rev-vdW-DF2 agree on the sign of the formation energy from the elements, and span 0.15 eV, or 17% of the largest. HSE06, screened hybrid, r²SCAN+rVV10 and rev-vdW-DF2 agree on its charge at mid-gap.", "states": [{"charge": 0, "method": "HSE06", "net_spin_μB": 0, "structure": "One P lies 0.10 Å inwards from a site of S, with 1 H at 1.41 Å and 3 Mo at 2.37 Å. One H lies 1.30 Å outwards from a site of S, with 1 P at 1.41 Å.", "Bader_charges_e": ["P +0.16", "H -0.46"], "one_electron_levels_in_the_gap_eV": {"HSE06": [], "r²SCAN+rVV10 with spin–orbit coupling": []}, "nearest_atoms": ["P 0.00 0.00 1.44", "H 0.00 0.00 2.85", "Mo 0.00 -1.86 -0.02", "Mo -1.61 0.93 -0.02", "Mo 1.62 0.93 -0.02", "S 0.00 0.00 -1.53", "S 1.58 -2.73 1.54", "S -1.58 2.73 1.54", "S 3.16 0.00 1.54", "S 1.58 2.73 1.54", "S -3.16 0.00 1.54", "S -1.58 -2.73 1.54"]}], "lowest_neutral_shapes_of_the_search": [{"method": "r²SCAN+rVV10, roughly, in the small cell", "above_the_lowest_eV": 0.0, "net_spin_μB": 0, "structure": "One P lies 0.11 Å inwards from a site of S, with 1 H at 1.41 Å and 3 Mo at 2.38 Å. One H lies 1.30 Å outwards from a site of S, with 1 P at 1.41 Å."}, {"method": "r²SCAN+rVV10, roughly, in the small cell", "above_the_lowest_eV": 1.05, "net_spin_μB": 0, "structure": "One P lies 0.15 Å outwards and 0.23 Å sideways from a site of S, with 1 H at 1.47 Å and 3 Mo at 2.44 (×2) and 2.64 Å. One H lies 0.33 Å outwards and 1.23 Å sideways from a site of S, with 1 P at 1.47 Å and 1 Mo at 1.94 Å."}, {"method": "r²SCAN+rVV10, roughly, in the small cell", "above_the_lowest_eV": 1.33, "net_spin_μB": 0, "structure": "One P lies 0.17 Å outwards and 0.14 Å sideways from a site of S, with 1 H at 1.55 Å and 3 Mo at 2.43 and 2.58 (×2) Å. One H lies 0.59 Å inwards and 1.21 Å sideways from a site of S, with 1 P at 1.55 Å and 2 Mo at 1.90 Å."}], "run_times": ["r²SCAN+rVV10 single point in our DFT code (48 atoms): 16 s on 4 vCPUs (AMD EPYC).", "r²SCAN+rVV10 rough relaxations of the search, up to eight in turn, in our DFT code, 15 runs (49 atoms): 81 to 1,755 s each on 4 vCPUs (AMD EPYC 9755).", "relaxations with a learned potential, and not DFT (49 atoms): 3 s on one shared H100.", "r²SCAN+rVV10 single point in our DFT code, 3 runs (108 to 109 atoms): 28 to 68 s each on 16 vCPUs (AMD EPYC, AMD EPYC 9755).", "r²SCAN+rVV10 relaxation in our DFT code, 11 runs (109 atoms): 72 to 332 s each on 16 vCPUs (AMD EPYC 9755, Intel Xeon 6975P-C, Intel Xeon Platinum 8488C).", "HSE06 single point in our DFT code (108 atoms): 13 s on one H200.", "HSE06 relaxation in our DFT code (109 atoms): 12 s on one H100.", "HSE06 search for a lower electronic state in our DFT code (109 atoms): 62 s on one H100.", "r²SCAN+rVV10 search for a lower electronic state in our DFT code (109 atoms): 584 s on 16 vCPUs (AMD EPYC 9755).", "screened hybrid single point in our DFT code (108 atoms): 24 s on one H200.", "screened hybrid single point with a search for a lower electronic state in our DFT code (109 atoms): 42 s on one H100.", "rev-vdW-DF2 single point in our DFT code (108 atoms): 30 s on 16 vCPUs (AMD EPYC).", "rev-vdW-DF2 relaxation with a search for a lower electronic state in our DFT code (109 atoms): 107 s on 16 vCPUs (AMD EPYC 9755).", "r²SCAN+rVV10 spin–orbit single point in our DFT code (108 atoms): 11 s on one H200.", "r²SCAN+rVV10 spin–orbit single point with a search for a lower electronic state in our DFT code (109 atoms): 24 s on one H100."]}